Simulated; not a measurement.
{"formula": "Ba2YbTaO6", "space_group": "Fm-3m", "property": "band gap and magnetic moments under pressure", "method": {"name": "r²SCAN, from cells of slightly less and more volume with the shape and atoms relaxed, at 0 K", "program": "dft", "known_error": "In our tests of r²SCAN on nine mostly stiff crystals without moments, the gap's dE/d ln V was on average 1.0 eV from the measured one and its dE/dP 7 meV per GPa, though a soft crystal's error per GPa can be many times that, and those tests say nothing of a magnet's slopes."}, "notes": ["The slopes leave out spin–orbit coupling, which can change them.", "The remaining notes are on the crystal's structure and ground state.", "r²SCAN binds trivalent Yb too weakly, by about 0.6 eV for each Yb atom beyond its usual error, and divalent YbCl₂ by 0.4, in our tests against measurement. It also puts Yb's filled 4f levels too high, which narrows the gap of a compound of divalent Yb or closes it.", "Beside the open 4f shell of trivalent Ce, Eu or Yb, the gap in r²SCAN usually opens at the 4f levels, and was 4 to 8 times too narrow in our tests on five oxides.", "With spin–orbit coupling a gap in r²SCAN is usually too narrow, so it needn't be nearer the real one than the gap without.", "r²SCAN can choose the wrong magnetic order, or give one to a crystal that really has none."], "caution": "Some of these results are doubtful; see the notes after them.", "values": {"gap_slope_with_pressure_meV_per_GPa": 7.2, "gap_slope_with_log_volume_eV": -1.12, "least_direct_gap_slope_with_log_volume_eV": -1.13, "log_moment_slope_with_log_volume": 0.01, "hydrostatic_bulk_modulus_GPa": 154}, "structure": {"cell": {"a": 8.399}, "sites": [["Ba", "8c", 0.25, 0.25, 0.25], ["Yb", "4a", 0, 0, 0], ["Ta", "4b", 0.5, 0.5, 0.5], ["O", "24e", 0.2626, 0, 0]], "relaxed_in": "r²SCAN", "starting_structure": "a measured one from the Crystallography Open Database"}, "ground_state": {"method": "r²SCAN", "program": "dft", "energy_above_hull_meV_per_atom": 0, "band_gap_eV": 0.88, "band_gap_with_spin_orbit_eV": 0.64, "magnetic_order": "ferromagnetic", "kind_of_order_is_decided_in_this_method": false}, "notes_on_the_results": {"notes": ["With 2% less and more volume (steps of 0.02 in ln V), and the shape and atoms relaxed, in the same magnetic order, the pressure changes by +3.23 and −2.94 GPa, which is a bulk modulus of 154 GPa.", "The r²SCAN gap changes by +20 meV when squeezed and by −25 meV when stretched, so dE/d ln V is −1.12 eV and dE/dP is 7.2 meV per GPa.", "The least direct gap changes by +20 meV when squeezed and by −25 meV when stretched, so its dE/d ln V is −1.13 eV and its dE/dP is 7.3 meV per GPa.", "The integral of the spin density's size, which is 0.10 μB per atom, changes by −0.01% when squeezed and by +0.03% when stretched, so d ln m/d ln V is 0.01. The net moment doesn't change.", "Its elastic constants didn't settle whether the structure is mechanically stable, and these results are for it with its symmetry kept.", "The remaining notes are on the crystal's structure and ground state.", "A distortion to a lower symmetry strains the crystal by up to 0.2%, which is averaged out in the structure that is given."]}, "run_times": {"this_property": ["r²SCAN relaxation in a fixed cell, 6 runs (10 atoms, 7×7×7 k-mesh, spin-polarised): from 21 s (1 step) to 2.4 min (5 steps) on 16 vCPUs (AMD EPYC), summing to 5.4 min.", "r²SCAN single point with band energies, 3 runs (10 atoms, 7×7×7 k-mesh, bands at 37 k-points, spin-polarised): 18 to 22 s each on 16 vCPUs (AMD EPYC), summing to 60 s.", "Together these used 1.7 vCPU-hours."]}}